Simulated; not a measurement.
{"formula": "C6H3ClN2O5", "space_group": "P2_1", "property": "electric field gradients and quadrupole couplings", "method": {"name": "r²SCAN+rVV10", "program": "dft", "known_error": "In our tests on 74 crystals, 83 quadrupole couplings of various elements lay typically 10% from the measured ones, and within 25% four times in five, though small ones can be far off."}, "notes": ["The gradients are for atoms at rest. Vzz is the tensor's principal value of largest size. A coupling is the size of eQVzz/h, for the isotope's tabulated quadrupole moment Q (Stone, IAEA, INDC(NDS)-0833, 2021). A site's number counts its element's sites in the structure's order.", "Our tests had no ²H, and no ¹⁴N in a molecule. Where water or a CH₃, NH₃ or NH₄ group turns, a measured coupling is an average, and can be far smaller."], "caution": "Some of these results are doubtful; see the notes after them.", "values": {"sites": {"C1": {"Vzz_1e21_V_per_m2": 2.77, "asymmetry": 0.45}, "C2": {"Vzz_1e21_V_per_m2": -2.71, "asymmetry": 0.59}, "C3": {"Vzz_1e21_V_per_m2": 3.31, "asymmetry": 0.35}, "C4": {"Vzz_1e21_V_per_m2": 2.7, "asymmetry": 0.56}, "C5": {"Vzz_1e21_V_per_m2": -2.89, "asymmetry": 0.77}, "C6": {"Vzz_1e21_V_per_m2": 3.74, "asymmetry": 0.34}, "H1": {"Vzz_1e21_V_per_m2": 2.83, "asymmetry": 0.16, "isotope": "2H", "quadrupole_coupling_size_MHz": 0.196, "highest_NQR_line_MHz": 0.155}, "H2": {"Vzz_1e21_V_per_m2": 2.8, "asymmetry": 0.04, "isotope": "2H", "quadrupole_coupling_size_MHz": 0.194, "highest_NQR_line_MHz": 0.147}, "H3": {"Vzz_1e21_V_per_m2": 2.7, "asymmetry": 0.04, "isotope": "2H", "quadrupole_coupling_size_MHz": 0.187, "highest_NQR_line_MHz": 0.142}, "O1": {"Vzz_1e21_V_per_m2": 13.9, "asymmetry": 0.31, "isotope": "17O", "quadrupole_coupling_size_MHz": 8.59, "highest_NQR_line_MHz": 2.53}, "O2": {"Vzz_1e21_V_per_m2": -21.9, "asymmetry": 0.7, "isotope": "17O", "quadrupole_coupling_size_MHz": 13.6, "highest_NQR_line_MHz": 3.77}, "O3": {"Vzz_1e21_V_per_m2": -19.9, "asymmetry": 0.96, "isotope": "17O", "quadrupole_coupling_size_MHz": 12.3, "highest_NQR_line_MHz": 3.28}, "O4": {"Vzz_1e21_V_per_m2": -22.8, "asymmetry": 0.61, "isotope": "17O", "quadrupole_coupling_size_MHz": 14.1, "highest_NQR_line_MHz": 3.99}, "O5": {"Vzz_1e21_V_per_m2": -21.6, "asymmetry": 0.74, "isotope": "17O", "quadrupole_coupling_size_MHz": 13.4, "highest_NQR_line_MHz": 3.69}, "N1": {"Vzz_1e21_V_per_m2": -1.98, "asymmetry": 0.51, "isotope": "14N", "quadrupole_coupling_size_MHz": 0.98, "highest_NQR_line_MHz": 0.859}, "N2": {"Vzz_1e21_V_per_m2": -1.85, "asymmetry": 0.38, "isotope": "14N", "quadrupole_coupling_size_MHz": 0.912, "highest_NQR_line_MHz": 0.77}, "Cl": {"Vzz_1e21_V_per_m2": 36.9, "asymmetry": 0.12, "Vzz_axis": "towards a neighbouring C", "isotope": "35Cl", "quadrupole_coupling_size_MHz": 72.8, "highest_NQR_line_MHz": 36.5}}}, "structure": {"cell": {"a": 7.207, "b": 5.906, "c": 9.645, "beta": 112.04}, "sites": [["C", "2a", 0.0624, 0, 0.2916], ["C", "2a", 0.0949, 0.158, 0.1922], ["C", "2a", 0.1811, 0.8088, 0.3425], ["C", "2a", 0.2486, 0.1008, 0.1413], ["C", "2a", 0.335, 0.768, 0.2938], ["C", "2a", 0.3659, 0.9096, 0.1897], ["H", "2a", 0.1237, 0.8324, 0.8161], ["H", "2a", 0.1525, 0.695, 0.42], ["H", "2a", 0.4796, 0.8712, 0.1452], ["O", "2a", 0.0144, 0.8408, 0.8554], ["O", "2a", 0.1215, 0.4, 0.5682], ["O", "2a", 0.2136, 0.6977, 0.7075], ["O", "2a", 0.2396, 0.4371, 0.0172], ["O", "2a", 0.3479, 0.1371, 0.9426], ["N", "2a", 0.0992, 0.5329, 0.6579], ["N", "2a", 0.2808, 0.2354, 0.0264], ["Cl", "2a", 0.4897, 0.5388, 0.3622]], "relaxed_in": "r²SCAN+rVV10", "starting_structure": "a measured one from the Crystallography Open Database"}, "ground_state": {"method": "r²SCAN+rVV10", "program": "dft", "energy_above_hull_meV_per_atom": 594, "magnetic_order": "none"}, "notes_on_the_results": {"notes": ["Among the atoms of Cl, Vzz lies along 2 different directions.", "By Löwdin's projections, Cl's p orbital along the axis of Vzz holds 1.25 electrons, and the two across it 1.94 each on average. These counts move charge from anions to cations, so they compare only between sites with like neighbours, and to about 0.03 electron. In our tests such counts followed large changes of a gradient, but not always those of about 10%.", "Where the asymmetry is near 1, Vzz's sign and axis say little.", "The remaining notes are on the crystal's structure and ground state.", "Its volume ends 8% smaller than in the measured structure from which it began. The calculation leaves out thermal and zero-point expansion.", "In our tests on crystals of molecules, so narrow a gap in r²SCAN+rVV10 was typically 25 to 40% narrower than HSE06's, which may itself be too narrow."]}, "run_times": {"this_property": ["r²SCAN+rVV10 single point with electric field gradients (34 atoms, 100 k-points): 18 s on 16 vCPUs (AMD EPYC).", "r²SCAN+rVV10 single point (34 atoms, 100 k-points): 34 s on 16 vCPUs (AMD EPYC).", "Together these used 14 vCPU-minutes."]}}